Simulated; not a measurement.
{"formula": "Pt4Cu7", "space_group": "P-1", "property": "Bader charges", "method": {"name": "r²SCAN, with Bader's analysis of the density", "program": "our DFT code", "known_error": "In our tests on over 100 crystals, our DFT code's and VASP's mean charges of an element differed by 0.01 e in the median, and by about 0.3 e at most, in perchlorates, where our DFT code's match a calculation with all the electrons."}, "notes": ["Sites are numbered by element in the order of the structure's list, and are given only where an element's atoms differ by 0.05 e or more.", "A Bader charge is not an oxidation state: in a salt it's usually smaller, and in an alloy it also counts how the atoms share the space.", "Our own script averages the atoms' charges, and gives any maximum of the density on a bond between two like atoms of a non-metal or metalloid to those atoms.", "Electrons between the atoms, as in an electride, count as an atom's unless the density has a maximum there.", "The values leave out spin–orbit coupling."], "values": {"mean_charges_e": {"Pt": -0.48, "Cu": 0.28}, "charges_of_unlike_sites_e": {"Cu1": 0.28, "Cu2": 0.3, "Cu3": 0.29, "Cu4": 0.24}, "mean_basin_volumes_Å3": {"Pt": 17.0, "Cu": 10.8}}, "structure": {"cell": {"a": 4.52, "b": 4.612, "c": 7.033, "alpha": 83.96, "beta": 90.13, "gamma": 80.52}, "sites": [["Pt", "2i", 0.0961, 0.4547, 0.1808], ["Pt", "2i", 0.1972, 0.9056, 0.3638], ["Cu", "1a", 0, 0, 0], ["Cu", "2i", 0.271, 0.3664, 0.5458], ["Cu", "2i", 0.3574, 0.8186, 0.7303], ["Cu", "2i", 0.4519, 0.2672, 0.9114]], "relaxed_in": "r²SCAN", "starting_structure": "a calculated one from the Alexandria database"}, "ground_state": {"method": "r²SCAN", "program": "our DFT code", "energy_above_hull_meV_per_atom": 40, "magnetic_order": "none"}, "run_times": {"this_property": ["Our DFT code, r²SCAN single point with Bader charges (11 atoms, 648 k-points): 56 s on 16 vCPUs (Intel Xeon)."]}}